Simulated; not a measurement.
{"formula": "ZrSnO4", "space_group": "I4_1/a", "property": "Mössbauer parameters", "of": {"nucleus": "119Sn"}, "method": {"name": "r²SCAN", "program": "dft", "known_error": "In our tests its isomer shifts missed 27 measured ones by 0.12 mm/s on average, and its splittings were typically a quarter off, and too large for tin(II)."}, "notes": ["The parameters are for atoms at rest. Velocities are for the γ ray of 23.87 keV. The splitting has the sign of eQVzz, for the excited level's tabulated quadrupole moment Q of −132 mb (Stone, IAEA, INDC(NDS)-0833, 2021).", "The isomer shift is against CaSnO₃ or SnO₂, from the density at the nucleus by a straight line that is fitted to the measured shifts of 27 sites. How well it ranks similar crystals hasn't been tested.", "Spin–orbit coupling is left out, which can move the gradients at and beside Sn. In our tests it moved some heavy elements' by next to nothing, and Bi's in Bi₂Se₃ by over half.", "The remaining notes are on the crystal's structure and ground state.", "The gap in r²SCAN is typically 20 to 30% too narrow, by our tests."], "caution": "The crystal's structure or ground state is in some doubt; see the notes after the results.", "values": {"sites": {"Sn": {"isomer_shift_mm_per_s": 0.33, "quadrupole_splitting_mm_per_s": -0.95, "Vzz_1e21_V_per_m2": 11.4, "asymmetry": 0, "Vzz_axis": "along c"}}}, "structure": {"origin_choice": 2, "cell": {"a": 5.088, "c": 10.625}, "sites": [["Zr", "4a", 0, 0.25, 0.125], ["Sn", "4b", 0, 0.25, 0.625], ["O", "16f", 0.2078, 0.0178, 0.2833]], "relaxed_in": "r²SCAN", "starting_structure": "a calculated one from the Open Quantum Materials Database"}, "ground_state": {"method": "r²SCAN", "program": "dft", "energy_above_hull_meV_per_atom": 82, "magnetic_order": "none"}, "notes_on_the_results": {"notes": ["By Löwdin's projections, Sn's valence shell holds 0.83 s and 1.46 p electrons, of which the p orbital along the axis of Vzz holds 0.47 electrons, and the two across it 0.50 each on average. These counts move charge from anions to cations, so they compare only between sites with like neighbours, and to about 0.03 electron. In our tests an imbalance of under 0.2 electron followed the gradient poorly. In a few test crystals an s electron was worth about +3.6 mm/s of shift, and a p electron −0.4.", "The remaining notes are on the crystal's structure and ground state.", "Another structure of this formula, one from Alexandria in space group Cmmm, lies 41 meV per atom below the crystal."]}, "run_times": {"this_property": ["r²SCAN single point with electric field gradients (12 atoms, 288 k-points): 10 s on 4 vCPUs (AMD EPYC).", "r²SCAN single point (12 atoms, 288 k-points): 12 s on 4 vCPUs (AMD EPYC).", "Together these used 88 vCPU-seconds."]}}